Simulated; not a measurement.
{"formula": "Mg3MnH7", "space_group": "P6_3/mmc", "property": "large polarons", "method": {"name": "r²SCAN, by Fröhlich's model and Feynman's solution of it, from the band masses, the Born charges and the vibrations at Γ", "program": "dft", "known_error": "In our tests on six simple semiconductors and halides, the electrons' coupling lay within 20% of the value that follows from measurements in five (listed by Devreese, arXiv:cond-mat/0004497) and was half of it in CuCl (whose measured phonon we took from memory), and holes, edges of d or f bands and compounds of Pb, Bi or Po weren't tested."}, "notes": ["Masses are in electron masses, at the polar phonons' energy from each band edge, and α is the Fröhlich coupling. The model leaves out short-range forces, which can trap a carrier whatever its α.", "The remaining notes are on the crystal's structure and ground state.", "The gap in r²SCAN is typically 20 to 30% too narrow, by our tests."], "caution": "Some of these results are doubtful; see the notes after them.", "values": {"electron_frohlich_coupling": null, "electron_polaron_binding_meV": null, "electron_polaron_mass_m_e": null, "hole_frohlich_coupling": null, "hole_polaron_binding_meV": null, "hole_polaron_mass_m_e": null, "mean_longitudinal_polar_phonon_meV": null}, "structure": {"cell": {"a": 4.646, "c": 10.197}, "sites": [["Mg", "2b", 0, 0, 0.25], ["Mg", "4f", "1/3", "2/3", 0.0655], ["Mn", "2a", 0, 0, 0], ["H", "2c", "1/3", "2/3", 0.25], ["H", "12k", 0.1633, 0.3266, 0.5932]], "relaxed_in": "r²SCAN", "starting_structure": "a calculated one from the Materials Project"}, "ground_state": {"method": "r²SCAN", "program": "dft", "energy_above_hull_meV_per_atom": 0, "magnetic_order": "none"}, "notes_on_the_results": {"notes": ["A vibration at Γ is imaginary, at 109i cm⁻¹, so the crystal would distort. That vibration's kinetic energy is 100% H.", "ε∞ is 4.63. What follows is for the undistorted crystal, and leaves out any vibration that stays imaginary with the long wave's own field. By the others, 1/ε∞ − 1/ε₀, as a mean over directions, is 0.177. The longitudinal polar modes that screen most lie between 19 and 90 meV. One mean stands for them only roughly. Of all this, only ε∞ counts as a value.", "Electrons, at M: the conductivity mass is 1.3, and α uses ⟨√m⟩² = 1.4. Summed over the polar modes, α is 3.67, and with a mean phonon of 50 meV the length √(ħ/2mω) is 7.3 Å. The polaron is bound by 193 meV, and its mass is 3.3. None of these numbers for the electrons counts as a value, since the crystal would distort.", "Holes, at M: the conductivity mass is 1.3, and α uses ⟨√m⟩² = 4.7. Summed over the polar modes, α is 6.59, and with a mean phonon of 50 meV the length √(ħ/2mω) is 4.0 Å. The polaron is bound by 374 meV, and its mass is 3.3. With the band's anisotropy, the coupling is taken to add to the polaron's mass as α = 3.93 would in a round band. By direction and band, the masses run from about 2.6 to 14 or more, so one mass stands for them only roughly. The polaron's binding and mass are unsure, since so strongly coupled a carrier may well trap itself and hop, which a large polaron's model doesn't describe. None of these numbers for the holes counts as a value, since the crystal would distort, and since in some directions their band turns back short of the energy at which its mass is fitted, which can make the conductivity mass several times too light."]}, "run_times": {"this_property": ["r²SCAN DFPT Γ-point phonons, permittivity and Born charges with their ground state (22 atoms, 108 k-points, further k-points of its own for the field's response): 25 s on 16 vCPUs (AMD EPYC).", "r²SCAN single point with band energies (22 atoms, 75 k-points, bands at 49 k-points): 5 s on 16 vCPUs (AMD EPYC).", "r²SCAN single point with band energies (22 atoms, 75 k-points, bands at 3 k-points): 6 s on 4 vCPUs (AMD EPYC).", "Together these used 8.4 vCPU-minutes."]}}